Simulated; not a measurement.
{"material": "amorphous SiO₂/largely crystalline HfO₂ with an oxide layer of 75% Nd and 25% Sm", "family": "dipole layers between amorphous silica and largely crystalline hafnia", "design": {"dopant": "Sm", "codopant": "Nd", "share": 75}, "added_cations_1e14_per_cm2": {"Nd": 5.44, "Sm": 1.81}, "method": "Learned potentials made this structure. NEP89 quenched the two films, and PET-MAD relaxed them, and then, with every mass set to 25 u, melted the middle of the stack at 5000 K, held it at 3200 K for 4.5 ps, cooled it to 1400 K in 9 ps and then to 100 K, and relaxed it. r²SCAN in our DFT code at 500 eV (PAW, Γ point, dipole correction) then relaxed it for up to 12 steps, towards 0.12 eV/Å. Atoms tagged 0 stayed where the potentials put them, and those tagged 2 moved as one body. The undoped stacks' and crystalline oxides' values were calculated beforehand in our DFT code, with the same PAW files. A threshold shift is the vacuum step of a blank, which is the same stack with a layer of HfO₂, less this stack's. The learned potential is poor for open 4f shells, so it melted La in place of Nd, and only the DFT relaxation tells the two apart. There Nd is trivalent, with its 4f electrons held in the core, so their levels are left out of the gap. The learned potential is poor for open 4f shells, so it melted Y in place of Sm, and only the DFT relaxation tells the two apart. There Sm is trivalent, with its 4f electrons held in the core, so their levels are left out of the gap.", "check_against_measurements": "This method missed its check: for six elements, differences between mean shifts were 0.32 V off, where 0.25 was allowed and predicting no change gives 0.44. That supports a large change's direction, and not its size. The other quantities are unchecked. No measured shift was compared for Nd. No measured shift was compared for Sm.", "limits": "There is no silicon channel, gate metal or fixed charge, and the layer was put at the interface by hand. The potentials have no explicit long-range electrostatics. PET-MAD's energies favour large dipoles more than r²SCAN's do, so it probably exaggerates differences between layers. The slab's free faces can set its gap. The melt's height is fixed by an assumed volume for each oxide, which the added thickness mostly repeats.", "note": "This is one small glass. Its step scatters from glass to glass by 0.6 to 1.2 V, depending on the layer, so only the mean of many is a prediction. A state's shares are as our DFT code divides it among the atoms, and another division would give other shares.", "caution": "Some of these results are doubtful; see the notes after them.", "zero_of_the_shifts": "The blank only adds HfO₂ to HfO₂, which should shift nothing, yet its vacuum step lies 0.26 ± 0.05 V from that of the stack with no layer, for an unknown cause. So the zero of these shifts is unsure by about that much, and those from the blank were mostly more negative than the measured ones.", "threshold_shift_of_all_cells_V": {"mean": -0.48, "standard_error": 0.07, "cells": 128, "mean_from_the_stack_with_no_layer": -0.215}, "r2SCAN": {"vacuum_step_hafnia_less_silica_eV": -1.189, "slab_gap_eV": 3.978, "highest_filled_state_shares": {"O": 0.93, "Si": 0.0, "Hf": 0.03, "Nd": 0.04, "Sm": 0.0}, "lowest_empty_state_shares": {"O": 0.42, "Si": 0.0, "Hf": 0.49, "Nd": 0.09, "Sm": 0.0}, "threshold_shift_V": 0.018, "largest_force_left_eV_per_angstrom": 0.117, "dopants": {"Nd": {"effective_coordination_number": 5.27, "oxygen_bond_angstrom": 2.391, "share_of_its_oxygens_on_Si": 0.3, "share_of_its_oxygens_on_Hf": 0.7}, "Sm": {"effective_coordination_number": 6.04, "oxygen_bond_angstrom": 2.343, "share_of_its_oxygens_on_Si": 0.38, "share_of_its_oxygens_on_Hf": 0.62}}, "Si_O_Si_bridges": 44, "oxygens_on_one_Si": 8, "O_O_bonds": 0}, "structure_from_the_learned_potentials": {"cell_angstrom": [10.5, 10.5, 29.0], "elements": "O O O O O Si Si O O O O O O O Si O O Si O O O Si Si Si Si O O Si O O O Si O Si O O O O O O O Si O O O Si O Si O O Si Si O O Si O Si O O Si Si O O O Si O Si O O Si O Si Hf Hf Hf Hf Hf O O O O Hf O O Hf O Hf Hf Hf O O O O Hf O Hf O O O O O O O O O O O O O O O Hf Hf O Hf O Hf O O O Hf O Hf O O O O Hf O Hf O Hf Hf Hf O O O O O O O O O Hf O O O Nd O O O Nd O O O Nd Nd O Sm Nd Sm O Nd O", "tags": "11101111001111100001111010001011000001101101100001000001001011000110000121212121212221212211122211122221221121121221221211112211111121221221221111111111111111111111", "positions_angstrom": [[2.653, 0.21, 9.561], [2.625, 8.281, 10.603], [1.99, 4.819, 10.061], [6.349, 4.383, 5.671], [6.865, 9.112, 8.996], [1.874, 8.17, 12.043], [1.424, 5.176, 11.561], [5.694, 6.1, 12.081], [3.03, 7.819, 6.024], [0.044, 4.913, 8.402], [0.039, 0.274, 9.921], [7.892, 1.879, 14.984], [10.056, 1.223, 12.468], [8.108, 2.994, 11.998], [3.274, 1.045, 10.787], [4.617, 9.996, 6.192], [5.6, 1.878, 5.678], [1.66, 4.864, 8.458], [2.139, 3.711, 7.426], [1.091, 6.737, 11.86], [8.15, 5.54, 11.135], [6.429, 1.811, 14.301], [2.512, 9.155, 9.261], [7.954, 4.515, 5.936], [6.83, 6.537, 11.039], [3.749, 8.804, 8.372], [10.024, 2.492, 7.357], [2.183, 3.877, 5.805], [3.99, 2.261, 9.971], [4.959, 3.397, 7.751], [2.889, 8.146, 13.297], [8.931, 4.128, 11.184], [3.728, 3.622, 5.375], [8.817, 10.15, 6.072], [9.662, 0.844, 5.34], [1.021, 2.878, 5.21], [1.15, 9.013, 8.37], [7.768, 0.275, 10.873], [6.497, 6.599, 9.421], [2.187, 6.271, 7.863], [2.357, 4.552, 12.722], [7.216, 1.76, 11.36], [5.723, 0.973, 8.15], [9.238, 8.668, 9.86], [4.163, 0.147, 11.762], [6.803, 7.678, 8.222], [1.872, 5.429, 5.396], [10.202, 9.527, 8.854], [5.679, 7.827, 7.053], [0.862, 9.472, 12.113], [5.149, 3.364, 6.123], [10.038, 2.383, 5.729], [9.385, 9.998, 7.573], [8.171, 4.303, 7.551], [5.798, 0.552, 6.568], [6.466, 2.468, 10.095], [9.48, 3.697, 8.299], [8.848, 3.365, 5.189], [10.449, 4.367, 11.798], [4.233, 8.568, 6.858], [7.774, 9.246, 10.329], [9.135, 3.307, 9.797], [7.244, 10.468, 6.188], [8.555, 5.945, 5.419], [9.135, 7.288, 6.138], [6.42, 1.316, 12.712], [5.276, 2.308, 8.968], [8.223, 7.359, 7.497], [0.26, 7.228, 6.316], [1.817, 6.752, 6.351], [8.934, 8.699, 5.337], [0.54, 0.473, 11.462], [0.885, 1.295, 23.374], [9.225, 4.856, 19.609], [3.48, 3.046, 22.29], [4.201, 8.231, 19.423], [8.728, 6.545, 22.266], [7.539, 4.718, 18.64], [2.363, 4.794, 21.994], [8.672, 10.131, 20.183], [7.608, 4.796, 21.982], [2.209, 1.495, 16.277], [4.851, 3.05, 23.763], [7.293, 10.04, 23.8], [6.145, 1.294, 23.386], [0.555, 6.553, 16.047], [3.481, 6.547, 22.287], [9.28, 7.782, 16.273], [8.726, 10.045, 22.265], [2.037, 3.043, 23.811], [7.481, 8.541, 17.257], [0.592, 6.148, 19.775], [2.254, 8.203, 18.634], [6.145, 4.795, 23.383], [10.095, 3.045, 23.741], [0.889, 4.793, 23.376], [3.291, 10.372, 15.812], [9.669, 8.222, 18.41], [5.151, 7.334, 14.896], [4.89, 1.302, 21.804], [4.89, 8.296, 21.803], [7.294, 6.546, 23.797], [2.036, 6.546, 23.803], [5.372, 5.232, 16.848], [7.609, 8.295, 21.979], [10.137, 1.299, 21.785], [8.59, 1.271, 18.196], [0.947, 10.348, 19.917], [10.138, 8.299, 21.786], [4.556, 8.51, 17.414], [0.255, 9.222, 16.038], [6.147, 8.293, 23.381], [0.903, 4.669, 16.47], [7.293, 3.046, 23.799], [0.889, 8.296, 23.374], [3.479, 3.125, 20.162], [3.478, 10.048, 22.286], [4.849, 10.048, 23.758], [10.019, 4.326, 17.857], [2.034, 10.046, 23.807], [0.606, 8.28, 19.722], [1.072, 1.419, 17.918], [7.166, 1.237, 19.588], [6.219, 9.976, 19.206], [10.096, 6.546, 23.741], [4.849, 6.547, 23.763], [3.594, 10.096, 20.143], [6.08, 7.052, 16.666], [2.432, 4.772, 17.876], [1.991, 4.723, 19.747], [10.109, 3.871, 15.137], [10.143, 1.352, 19.473], [8.726, 3.046, 22.266], [2.592, 1.313, 19.533], [2.362, 1.298, 21.991], [10.138, 4.794, 21.788], [6.07, 2.287, 18.414], [2.364, 8.299, 21.993], [4.888, 4.8, 21.804], [3.635, 1.425, 17.876], [10.093, 10.051, 23.74], [7.609, 1.295, 21.988], [3.504, 6.369, 20.145], [7.698, 8.411, 19.255], [5.743, 3.271, 14.468], [5.995, 7.173, 19.049], [7.9, 6.188, 16.128], [9.47, 0.086, 14.55], [7.178, 8.163, 11.43], [0.951, 2.935, 19.933], [8.692, 2.871, 20.21], [2.312, 8.309, 16.135], [1.878, 1.494, 11.573], [0.994, 1.153, 14.777], [8.53, 6.687, 20.202], [5.32, 4.591, 19.1], [4.602, 5.188, 13.938], [5.716, 0.491, 14.969], [5.21, 0.149, 17.122], [7.948, 3.847, 16.456], [0.854, 2.943, 13.601], [8.494, 8.596, 14.697], [5.067, 9.261, 13.31], [2.276, 3.384, 15.469]]}, "structure_after_r2SCAN": {"cell_angstrom": [10.5, 10.5, 29.0], "elements": "O O O O O Si Si O O O O O O O Si O O Si O O O Si Si Si Si O O Si O O O Si O Si O O O O O O O Si O O O Si O Si O O Si Si O O Si O Si O O Si Si O O O Si O Si O O Si O Si Hf Hf Hf Hf Hf O O O O Hf O O Hf O Hf Hf Hf O O O O Hf O Hf O O O O O O O O O O O O O O O Hf Hf O Hf O Hf O O O Hf O Hf O O O O Hf O Hf O Hf Hf Hf O O O O O O O O O Hf O O O Nd O O O Nd O O O Nd Nd O Sm Nd Sm O Nd O", "tags": "11101111001111100001111010001011000001101101100001000001001011000110000121212121212221212211122211122221221121121221221211112211111121221221221111111111111111111111", "positions_angstrom": [[2.667, 0.274, 9.454], [2.617, 8.392, 10.625], [2.024, 4.838, 10.042], [6.349, 4.383, 5.671], [6.879, 9.113, 8.976], [1.731, 8.229, 11.981], [1.414, 5.257, 11.502], [5.73, 5.942, 11.968], [3.03, 7.819, 6.024], [0.044, 4.913, 8.402], [0.01, 0.347, 9.792], [8.005, 1.745, 14.771], [9.92, 1.238, 12.316], [8.095, 3.052, 11.952], [3.198, 1.124, 10.71], [4.617, 9.996, 6.192], [5.6, 1.878, 5.678], [1.66, 4.864, 8.458], [2.139, 3.711, 7.426], [0.982, 6.802, 11.715], [8.204, 5.583, 11.033], [6.523, 1.819, 14.128], [2.514, 9.205, 9.241], [7.954, 4.515, 5.936], [6.842, 6.52, 10.986], [3.749, 8.804, 8.372], [10.024, 2.492, 7.357], [2.183, 3.877, 5.805], [4.0, 2.32, 9.958], [4.959, 3.397, 7.751], [2.613, 8.183, 13.319], [8.936, 4.162, 11.129], [3.728, 3.622, 5.375], [8.817, 10.15, 6.072], [9.662, 0.844, 5.34], [1.021, 2.878, 5.21], [1.15, 9.013, 8.37], [7.789, 0.286, 10.789], [6.465, 6.582, 9.378], [2.187, 6.271, 7.863], [2.377, 4.694, 12.674], [7.265, 1.784, 11.269], [5.723, 0.973, 8.15], [9.261, 8.673, 9.868], [3.982, 0.281, 11.792], [6.803, 7.678, 8.222], [1.872, 5.429, 5.396], [10.202, 9.527, 8.854], [5.679, 7.827, 7.053], [0.724, 9.53, 11.996], [5.149, 3.364, 6.123], [10.038, 2.383, 5.729], [9.385, 9.998, 7.573], [8.171, 4.303, 7.551], [5.798, 0.552, 6.568], [6.505, 2.507, 10.023], [9.48, 3.697, 8.299], [8.848, 3.365, 5.189], [10.463, 4.421, 11.699], [4.233, 8.568, 6.858], [7.777, 9.232, 10.316], [9.155, 3.27, 9.784], [7.244, 10.468, 6.188], [8.555, 5.945, 5.419], [9.135, 7.288, 6.138], [6.392, 1.348, 12.562], [5.285, 2.321, 8.955], [8.223, 7.359, 7.497], [0.26, 7.228, 6.316], [1.817, 6.752, 6.351], [8.934, 8.699, 5.337], [0.442, 0.528, 11.333], [0.846, 1.041, 23.034], [9.029, 4.611, 19.255], [3.44, 2.791, 21.949], [4.104, 7.986, 19.112], [8.689, 6.291, 21.925], [7.382, 4.431, 18.257], [2.324, 4.54, 21.653], [8.634, 9.892, 19.858], [7.569, 4.542, 21.641], [2.183, 1.292, 15.969], [4.811, 2.795, 23.422], [7.253, 9.785, 23.459], [6.105, 1.04, 23.045], [0.563, 6.428, 15.79], [3.441, 6.293, 21.946], [9.248, 7.663, 15.953], [8.687, 9.791, 21.924], [1.998, 2.789, 23.47], [7.378, 8.448, 16.941], [0.501, 5.928, 19.463], [2.171, 7.945, 18.314], [6.106, 4.541, 23.042], [10.055, 2.791, 23.4], [0.85, 4.538, 23.036], [3.338, 10.184, 15.37], [9.57, 7.991, 18.095], [5.013, 7.3, 14.652], [4.85, 1.047, 21.463], [4.851, 8.041, 21.462], [7.254, 6.291, 23.456], [1.996, 6.291, 23.462], [5.185, 5.13, 16.42], [7.57, 8.04, 21.638], [10.098, 1.044, 21.444], [8.395, 1.008, 17.9], [0.859, 10.106, 19.537], [10.098, 8.045, 21.446], [4.445, 8.349, 17.134], [0.226, 9.125, 15.829], [6.107, 8.039, 23.04], [0.889, 4.547, 16.254], [7.254, 2.792, 23.458], [0.85, 8.042, 23.033], [3.395, 2.892, 19.835], [3.439, 9.794, 21.945], [4.81, 9.794, 23.417], [9.95, 4.162, 17.565], [1.995, 9.792, 23.466], [0.519, 8.026, 19.389], [0.945, 1.214, 17.534], [7.069, 1.025, 19.403], [6.162, 9.712, 19.051], [10.056, 6.292, 23.4], [4.81, 6.293, 23.422], [3.496, 9.849, 19.817], [5.982, 6.936, 16.389], [2.419, 4.54, 17.655], [1.848, 4.459, 19.497], [10.064, 3.848, 14.911], [10.031, 1.079, 19.07], [8.687, 2.792, 21.926], [2.47, 1.075, 19.24], [2.322, 1.043, 21.65], [10.098, 4.539, 21.448], [5.865, 2.033, 18.315], [2.325, 8.045, 21.652], [4.848, 4.546, 21.463], [3.505, 1.154, 17.585], [10.054, 9.797, 23.399], [7.569, 1.04, 21.647], [3.449, 6.098, 19.811], [7.617, 8.189, 18.936], [5.993, 3.328, 14.375], [5.912, 6.931, 18.654], [7.819, 6.101, 15.824], [9.493, -0.017, 14.317], [7.192, 8.121, 11.374], [0.873, 2.646, 19.598], [8.609, 2.618, 19.873], [2.246, 8.149, 15.885], [1.753, 1.579, 11.4], [1.043, 0.952, 14.436], [8.413, 6.442, 19.86], [5.098, 4.345, 18.62], [4.644, 5.146, 13.78], [5.699, 0.605, 14.828], [5.283, 0.01, 16.958], [7.986, 3.821, 16.039], [0.859, 2.895, 13.376], [8.551, 8.487, 14.37], [4.637, 9.475, 13.475], [2.228, 3.208, 15.278]]}, "notes_on_the_results": {"known_limit": "Where our DFT code holds a lanthanide's 4f shell in the core, it uses pslibrary's PAW files with an added f projector. That projector was set by agreement with VASP, so a repeat in VASP isn't wholly independent. "}, "run_times": ["melt and quench of 2 cells with the learned potential PET-MAD, 64 runs (164 atoms): 2,916 to 4,838 s each on 4 vCPUs (AMD EPYC, Intel Xeon).", "r²SCAN relaxation in our DFT code, 128 runs (164 atoms): 154 to 1,115 s each on 16 vCPUs (AMD EPYC, Intel Xeon).", "HSE06 single point in our DFT code, 4 runs (164 atoms): 474 to 1,267 s each on 16 vCPUs (AMD EPYC, Intel Xeon)."]}